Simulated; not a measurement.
{"formula": "Sr3Rh2Sb3", "space_group": "Cmcm", "property": "orbital make-up of the electronic states", "method": {"name": "r²SCAN+rVV10, with Löwdin's projections of the states", "program": "our DFT code", "known_error": "In our tests on 61 crystals, our DFT code and VASP agreed within 0.05 eV on a centre and 1 point on a share nine times in ten, but another choice of orbitals often changes a share by 10 to 60% of itself, and typically moves a centre by 0.1 eV, or by 0.3 for an early metal's d and 0.7 for a metal's p."}, "notes": ["Our DFT code projects the states on free atoms' orbitals, made orthogonal by Löwdin's method, and our own script averages over energy, so counts and shares are approximate.", "A shell's centre is the mean energy of the middle 80% of its filled states, over all its element's atoms, and its marks are the means around their 10% and 90% points. Its count includes its share of the bonds, so a formally empty shell has one too.", "Energies are from the Fermi level, and states are counted down to −12 eV, or −17 for Sb 5s and Sb 5p. A shell may have gaps between its marks, so its centre is a mean and needn't be a level. Weight in a distant band can pull a mark far out, and the centre too.", "Densities of states are of both spins, and are converged to about 5%, except beside narrow peaks and in dips. Those at the Fermi level are averaged over about 0.1 eV, so beside a steep edge they take in its tail.", "The rest of the states lies in shells that aren't named, such as most elements' outer s, or in no orbital, as between the atoms. Most metals' empty p shells aren't projected on, so their neighbours' counts and shares take in part of that weight.", "The empty d shell of Sr is projected on for the shares, and not for the counts.", "The d shell of Sr is wide enough to take in part of the neighbours' states, so its weight at the Fermi level can be too high.", "These states are calculated without spin–orbit coupling, which would split Sb 5p."], "values": {"filled_shells": {"Rh 4d": {"electrons_per_atom": 8.6, "centre_eV": -2.13, "lower_mark_eV": -3.8, "upper_mark_eV": -0.8}, "Sb 5s": {"electrons_per_atom": 1.7, "centre_eV": -9.51, "lower_mark_eV": -10.5, "upper_mark_eV": -6.5}, "Sb 5p": {"electrons_per_atom": 4.0, "centre_eV": -2.8, "lower_mark_eV": -4.5, "upper_mark_eV": -0.6}}, "states_at_the_fermi_level_per_eV_per_atom": 0.58, "mean_states_per_eV_per_atom_in_ranges_from_the_fermi_level": {"−1.5 to 0 eV": 0.74, "−0.3 to 0 eV": 0.62, "0 to 0.3 eV": 0.54, "0 to 1.5 eV": 0.4}, "shares_at_the_fermi_level_percent": {"Rh 4d": 36, "Sb 5p": 30, "Sr 4d": 25, "Sb 5s": 2, "the rest": 7}, "states_at_the_fermi_level_per_eV_per_atom_of_its_element": {"Sr 4d": 0.38, "Rh 4d": 0.84, "Sb 5s": 0.031, "Sb 5p": 0.47}}, "structure": {"cell": {"a": 4.63, "b": 11.631, "c": 15.623}, "sites": [["Sr", "4c", 0, 0.1382, 0.25], ["Sr", "8f", 0, 0.4241, 0.1091], ["Rh", "8f", 0, 0.2886, 0.5987], ["Sb", "4c", 0, 0.8351, 0.25], ["Sb", "8f", 0, 0.1423, 0.0369]], "relaxed_in": "r²SCAN+rVV10", "starting_structure": "a calculated one from the Alexandria database"}, "ground_state": {"method": "r²SCAN+rVV10", "program": "our DFT code", "energy_above_hull_meV_per_atom": 50, "magnetic_order": "none"}, "notes_on_the_results": {"notes": ["Within 1.5 eV of the Fermi level the density of states, per eV and atom and averaged over about 0.1 eV, is highest (1.10) at −1.10 eV. Within 1.5 eV of the Fermi level it is lowest (0.28) at the upper end of that range."]}, "run_times": {"this_property": ["Our DFT code, r²SCAN+rVV10 single point with density of states, 2 runs (16 atoms, 192 k-points, 1,125-point k-mesh for the density of states): 52 to 70 s each on 16 vCPUs (AMD EPYC).", "Of these, the runs added for the analysis of the shells (methods run: r²SCAN+rVV10) used 14 vCPU-minutes.", "Of these, the runs added for the analysis of the Fermi level (methods run: r²SCAN+rVV10) used 19 vCPU-minutes.", "A calculation may also rest on runs that weren't added for it."]}}